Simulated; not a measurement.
{"material": "amorphous Fe₆₃Pt₁₅Si₁₂B₁₀", "nominal_atomic_percent": {"B": 10.0, "Fe": 63.0, "Pt": 15.0, "Si": 12.0}, "how_its_cells_were_made": "The learned potential PET-OMat-S 1.0 cooled 4 melts of about 100 atoms (starting temperature 3300 to 3600 K) at 91 to 100 K/ps, with its pressure corrected to DFT's, to 45% of their starting temperature, and then to 300 K in a few ps. VASP, in r²SCAN at one k-point, with collinear spin from a ferromagnetic start, then relaxed each glass's atoms and volume at 0 K. So fast a quench leaves more disorder than a real glass has, and the composition may really crystallise or unmix.", "cell": "Number 4 of 4. One cell's values scatter about the glass's.", "atoms_in_the_cell": {"B": 10, "Fe": 63, "Pt": 15, "Si": 12}, "structure": {"method": "A learned potential's quench, relaxed in r²SCAN by VASP.", "cubic_cell_side_angstrom": 10.65, "positions_angstrom": {"B": [[5.73, 5.03, 10.49], [4.01, 8.19, 6.35], [4.14, 0.86, 3.62], [4.6, 1.63, 0.04], [8.73, 7.13, 8.31], [9.55, 6.78, 6.83], [2.63, 4.74, 8.24], [7.18, 3.93, 2.33], [6.62, 3.92, 7.03], [10.28, 6.69, 1.45]], "Fe": [[9.59, 7.69, 3.22], [5.58, 8.12, 4.9], [3.44, 1.37, 1.67], [0.58, 5.35, 7.52], [2.05, 0.98, 3.6], [0.31, 7.72, 8.25], [1.94, 8.74, 6.82], [3.43, 9.96, 5.23], [6.38, 5.79, 1.5], [0.0, 1.88, 8.48], [2.91, 7.62, 4.63], [0.47, 8.2, 0.32], [7.74, 9.74, 2.94], [9.17, 8.88, 7.12], [3.54, 2.96, 3.54], [4.19, 10.21, 10.4], [6.66, 1.63, 10.21], [5.52, 3.63, 5.22], [0.23, 5.54, 3.09], [1.49, 5.64, 5.19], [4.55, 6.93, 2.79], [3.03, 0.08, 7.82], [4.23, 5.64, 4.95], [6.15, 3.79, 8.99], [8.06, 7.49, 5.3], [1.83, 10.06, 1.37], [2.36, 1.35, 10.19], [7.86, 1.92, 1.78], [8.4, 7.84, 1.03], [9.22, 0.97, 6.75], [5.48, 3.24, 1.05], [10.27, 3.93, 0.98], [4.78, 1.54, 8.57], [9.55, 5.45, 5.18], [8.99, 8.8, 9.53], [3.07, 6.28, 6.98], [1.52, 5.92, 0.94], [6.32, 1.7, 6.61], [5.2, 10.05, 6.83], [1.15, 3.37, 3.61], [4.47, 5.76, 9.0], [7.11, 5.29, 4.18], [5.71, 10.51, 4.34], [2.31, 3.52, 1.36], [2.74, 3.75, 5.63], [6.89, 8.1, 7.46], [0.52, 1.76, 1.73], [1.43, 7.7, 2.58], [5.71, 0.47, 1.66], [5.83, 2.19, 3.32], [3.88, 5.44, 0.78], [2.18, 6.59, 9.36], [2.07, 9.25, 9.51], [0.23, 7.54, 5.45], [8.07, 2.59, 8.28], [4.48, 3.83, 7.33], [7.78, 4.07, 0.17], [1.4, 4.12, 9.85], [10.16, 10.04, 2.24], [8.62, 5.63, 2.15], [7.96, 10.35, 0.56], [8.41, 5.17, 7.67], [3.99, 1.6, 5.76]], "Pt": [[9.73, 9.8, 4.78], [5.96, 5.93, 6.74], [7.91, 1.19, 4.37], [7.05, 6.54, 9.63], [5.85, 8.56, 1.23], [8.17, 3.41, 5.82], [2.31, 2.58, 7.82], [9.85, 6.11, 10.05], [10.63, 0.07, 10.4], [4.2, 8.28, 8.47], [9.18, 3.49, 3.34], [3.79, 9.44, 2.75], [7.31, 10.63, 8.34], [0.2, 3.22, 6.08], [1.19, 0.61, 6.07]], "Si": [[9.76, 3.92, 9.18], [0.27, 10.15, 8.07], [3.76, 3.47, 9.84], [2.64, 5.36, 3.08], [10.34, 1.49, 4.2], [6.31, 8.89, 9.62], [3.16, 7.93, 0.69], [1.35, 9.4, 4.14], [7.09, 7.41, 3.07], [5.13, 4.57, 2.98], [7.41, 9.9, 5.84], [9.09, 1.87, 10.42]]}}, "density": {"method": "The volume that VASP's r²SCAN gave after the learned potential's quench.", "known_error": "Against 31 measured amorphous metals it was 3% high on average, and its root-mean-square error in a change was 9%.", "g_per_cm3": 9.47}}